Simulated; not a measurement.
{"formula": "NaNi(CO3)2", "space_group": "R-3", "property": "optical response and colour of a metal", "method": {"name": "r²SCAN+U (U = 2.4 eV on Ni)", "program": "dft", "known_error": "In our tests on 21 metals, its reflectance near 633 nm missed the measured one by 4 percentage points in the median, but by 19 to 28 in copper, TiN and AuAl₂, and in an earlier test by 38 in VN."}, "notes": ["The spectrum is that of independent particles, without local fields or spin–orbit coupling. The free electrons' damping isn't calculated, but taken as 0.1 eV. The transitions between bands are smeared by 0.1 eV, and their lifetimes, which would smooth peaks and dips, are left out.", "A reflectance is a flat surface's at normal incidence, and the colour is that of its mirror reflection in daylight. They and ε are means over polarisations. The film is free-standing and has that mean ε, and the sunlight is AM1.5G. The sphere is far smaller than the wavelength, and a value for a range is a mean over photon energy.", "These are the figures of the magnetic order that is given, and can change much with that order. The plasma energy and colour can be far off if the moments are false.", "The lowest plasmon is taken as the first energy at which ε₁ rises through zero with an ε₂ under 2, or under 5 if that zero is sharp. The strongest peak of energy loss can lie far higher.", "The remaining notes are on the crystal's structure and ground state.", "r²SCAN+U can choose the wrong magnetic order, or give one to a crystal that really has none."], "caution": "The crystal's structure or ground state is in some doubt; see the notes after the results.", "structure": {"cell": {"a": 4.698, "c": 16.136}, "sites": [["Na", "3a", 0, 0, 0], ["Ni", "3b", 0, 0, 0.5], ["C", "6c", 0, 0, 0.2379], ["O", "18f", 0.0247, 0.2835, 0.2391]], "relaxed_in": "r²SCAN+U (U = 2.4 eV on Ni)", "starting_structure": "a calculated one from the Alexandria database"}, "values": {"unscreened_plasma_energy_of_free_electrons_eV": 1.57, "least_unscreened_plasma_energy_over_polarisations_eV": 0.12, "polarisation_of_plasmon_and_onset": "across c", "lowest_plasmon_eV": 1.06, "interband_onset_eV": null, "width_of_clear_window_above_plasmon_eV": 0.0, "reflectance_percent": {"450 nm": 8, "550 nm": 5, "633 nm": 6, "650 nm": 6}, "permittivity_at_633_nm": {"ε1": 2.0, "ε2": 1.1}, "interband_ε2": {"0.5 eV": 13, "0.75 eV": 2.8, "1 eV": 1.4, "1.25 eV": 1.6, "1.5 eV": 1.3, "2 eV": 1.1, "3 eV": 0.75, "5 eV": 0.57}, "colour_CIELAB": {"L*": 27, "a*": 9, "b*": -7, "C*": 11}, "sunlight_absorbed_by_an_opaque_piece_percent": 86, "daylight_through_a_10_nm_film_percent": 90, "width_of_hyperbolic_range_eV": 0.0, "absorption_of_a_small_sphere_in_water_um2_per_um3": {"400 to 700 nm": 7.2, "700 to 1350 nm": 10}, "mean_interband_ε2_from_800_to_2500_nm": 2.7}, "ground_state": {"method": "r²SCAN+U", "program": "dft", "energy_above_hull_meV_per_atom": 36, "magnetic_order": "ferromagnetic", "kind_of_order_is_decided_in_this_method": false}, "notes_on_the_results": {"notes": ["The free electrons' plasma energy is 1.57 eV (1.9 across c and 0.1 along c). The plasmon is given for light polarised across c, where the crystal conducts best. With the transitions between bands, the lowest plasmon lies at 1.06 eV, where that polarisation's ε₁ rises through zero and ε₂, with the free electrons' part, is 1.9. By axis, the lowest plasmons are: 1.06 eV across c and none under 8 eV along c.", "Up to 8 eV, the mean ε₂ of the transitions between bands has local peaks of 16 at 0.4 eV, 1.2 at 2.8 eV, 1.5 at 4.6 eV and 1.2 at 5.3 eV. For light polarised across c, the ε₂ of the transitions between bands is already over 1 at 0.3 eV, the lowest energy that is looked at, so no onset is given. But it falls under 1 higher up. Counting only energies below 5 eV, it stays there longest from 3.03 eV, and that stretch ends at 4.31 eV. It is over 1 at the plasmon, so no clear window, in which it would stay under 1, opens there.", "Between 0.5 and 5 eV, a small sphere of it in water absorbs with its most prominent peak at 0.85 eV, where its cross-section for each volume is 39 μm² per μm³ and ε is −3.3 + 1.7i for the polarisation that absorbs most. The sphere's plasmon needs ε₁ near −3.5 and a small ε₂.", "From 0.3 eV, the lowest energy that is looked at, to 1.05 eV, ε₁ is negative for one polarisation and positive for another. But to count as hyperbolic it has to be larger in size than ε₂ in both, and no such range is 0.05 eV wide. Within that stretch it comes nearest at 0.30 eV, where ε is −18 + 19i across c and 8.8 + 1.5i along c.", "The remaining notes are on the crystal's structure and ground state.", "The magnetic order is undecided, since the lowest states are too close to rank with confidence.", "The crystal comes out as a metal with its U, which suits insulators: a U favours moments, and an order of charges or orbitals that would open a gap can be missed."]}, "run_times": {"this_property": ["r²SCAN+U single point with independent-particle optics (10 atoms, 1,024 k-points, 77 bands, k·p interpolation between the k-points, spin-polarised): 65 s on 16 vCPUs (Intel Xeon)."]}}